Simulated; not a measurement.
{"material": "amorphous SiO₂/largely crystalline HfO₂ with an oxide layer of 50% Lu and 50% Ti", "family": "dipole layers between amorphous silica and largely crystalline hafnia", "design": {"dopant": "Lu", "codopant": "Ti", "share": 50}, "added_cations_1e14_per_cm2": {"Lu": 3.63, "Ti": 3.63}, "method": "Learned potentials made this structure. NEP89 quenched the two films, and PET-MAD relaxed them, and then, with every mass set to 25 u, melted the middle of the stack at 5000 K, held it at 3200 K for 4.5 ps, cooled it to 1400 K in 9 ps and then to 100 K, and relaxed it. r²SCAN at 500 eV (PAW, Γ point, dipole correction) then relaxed it for up to 12 steps, towards 0.12 eV/Å. Atoms tagged 0 stayed where the potentials put them, and those tagged 2 moved as one body. The undoped stacks' and crystalline oxides' values were calculated beforehand in the DFT code, with the same PAW files. A threshold shift is the vacuum step of a blank, which is the same stack with a layer of HfO₂, less this stack's.", "check_against_measurements": "This method missed its check: for six elements, differences between mean shifts were 0.32 V off, where 0.25 was allowed and predicting no change gives 0.44. That supports a large change's direction, and not its size. The other quantities are unchecked. No measured shift was compared for Lu. Measured with Ti alone, in other stacks: about +0.25 V for 1 nm of its oxide (Maeng et al., Applied Physics Letters 96, 082905, 2010).", "limits": "There is no silicon channel, gate metal or fixed charge, and the layer was put at the interface by hand. The potentials have no explicit long-range electrostatics. PET-MAD's energies favour large dipoles more than r²SCAN's do, so it probably exaggerates differences between layers. The slab's free faces can set its gap. The melt's height is fixed by an assumed volume for each oxide, which the added thickness mostly repeats.", "note": "This is one small glass. Its step scatters from glass to glass by 0.6 to 1.2 V, depending on the layer, so only the mean of many is a prediction. A state's shares are as the DFT code divides it among the atoms, and another division would give other shares.", "zero_of_the_shifts": "The blank only adds HfO₂ to HfO₂, which should shift nothing, yet its vacuum step lies 0.26 ± 0.05 V from that of the stack with no layer, for an unknown cause. So the zero of these shifts is unsure by about that much, and those from the blank were mostly more negative than the measured ones. This layer's mean shift is negative from the blank and positive from the stack with no layer, so the calculation doesn't show which way it moves a threshold.", "threshold_shift_of_all_cells_V": {"mean": -0.128, "standard_error": 0.069, "cells": 127, "mean_from_the_stack_with_no_layer": 0.135}, "r2SCAN": {"vacuum_step_hafnia_less_silica_eV": -2.329, "slab_gap_eV": 2.719, "highest_filled_state_shares": {"Si": 0.03, "O": 0.88, "Hf": 0.0, "Lu": 0.08, "Ti": 0.01}, "lowest_empty_state_shares": {"Si": 0.0, "O": 0.2, "Hf": 0.03, "Lu": 0.0, "Ti": 0.76}, "threshold_shift_V": 0.412, "largest_force_left_eV_per_angstrom": 0.084, "dopants": {"Lu": {"effective_coordination_number": 4.96, "oxygen_bond_angstrom": 2.19, "share_of_its_oxygens_on_Si": 0.44, "share_of_its_oxygens_on_Hf": 0.44}, "Ti": {"effective_coordination_number": 4.36, "oxygen_bond_angstrom": 1.855, "share_of_its_oxygens_on_Si": 0.29, "share_of_its_oxygens_on_Hf": 0.59}}, "Si_O_Si_bridges": 42, "oxygens_on_one_Si": 12, "O_O_bonds": 0}, "structure_from_the_learned_potentials": {"cell_angstrom": [10.5, 10.5, 29.0], "elements": "Si Si O O Si O Si O O O O O Si O O O Si O O O O Si O O Si O O O O O Si O O O O O O Si O O Si O O O Si O O O O O O Si O Si O O O Si O Si Si O Si Si Si Si Si O Si O Si O O O O Hf O Hf O O Hf O O Hf Hf Hf O Hf Hf O Hf O O O O O O O O Hf Hf O O O Hf Hf O Hf O O O O O Hf O O Hf Hf O O O Hf O O O O O Hf O O O Hf Hf O O O O Hf Hf Hf O O O O Lu O O O O O Ti O Lu O O O O O O Lu Lu O Ti Ti O Ti", "tags": "1110110010101001010011110011100110001110111001110010000001111010000001102221222211111211211112222121222122122211211222111121112111222122112121211111111111111111111111", "positions_angstrom": [[8.802, 5.487, 12.976], [1.194, 4.181, 12.83], [9.68, 8.107, 9.736], [8.092, 8.083, 7.795], [0.049, 1.92, 8.8], [1.661, 3.043, 11.807], [3.524, 4.917, 7.82], [3.116, 3.634, 6.876], [1.643, 9.273, 9.929], [4.098, 6.416, 5.329], [4.226, 3.129, 11.54], [0.769, 2.7, 5.9], [9.405, 0.243, 12.706], [2.774, 8.664, 6.299], [2.64, 6.227, 7.462], [7.749, 1.316, 9.602], [5.498, 5.743, 5.961], [10.133, 2.273, 10.307], [1.29, 6.825, 5.373], [4.812, 10.078, 5.893], [4.134, 9.408, 10.981], [4.791, 3.7, 10.136], [10.015, 4.258, 12.983], [2.848, 1.095, 10.454], [6.309, 0.128, 6.087], [5.06, 5.32, 7.467], [5.236, 9.34, 13.657], [3.987, 5.473, 14.516], [3.549, 4.417, 9.35], [6.863, 2.955, 7.53], [2.055, 2.389, 6.856], [5.324, 2.343, 9.377], [8.522, 9.823, 13.669], [10.346, 6.828, 7.714], [1.585, 2.335, 8.414], [8.13, 5.674, 8.808], [10.05, 10.045, 11.377], [8.578, 2.135, 10.725], [1.855, 5.617, 12.433], [6.619, 6.899, 5.905], [0.017, 9.524, 9.919], [10.343, 0.258, 8.775], [8.183, 5.898, 11.499], [3.594, 10.123, 8.328], [2.75, 7.057, 6.068], [7.987, 3.597, 10.652], [5.914, 4.892, 10.248], [8.44, 1.468, 12.167], [6.418, 1.572, 5.328], [9.166, 7.465, 5.473], [1.728, 3.744, 14.32], [3.431, 10.082, 6.721], [10.021, 4.987, 5.962], [7.791, 7.989, 6.188], [2.642, 0.963, 6.358], [6.151, 4.342, 5.354], [6.517, 0.387, 7.672], [4.252, 8.735, 12.465], [9.08, 9.616, 17.85], [3.064, 10.09, 9.903], [2.978, 2.063, 11.772], [9.66, 3.036, 7.883], [7.527, 5.065, 10.267], [9.029, 7.041, 8.634], [10.364, 6.546, 6.103], [6.956, 3.012, 5.897], [6.589, 1.735, 8.557], [8.534, 3.008, 5.5], [9.867, 3.431, 6.308], [0.12, 0.976, 13.55], [5.021, 9.347, 15.307], [7.341, 9.453, 5.634], [5.905, 7.432, 23.666], [8.297, 9.181, 21.659], [3.097, 0.431, 23.614], [2.432, 4.888, 16.015], [5.576, 2.182, 21.855], [9.714, 0.428, 22.144], [5.904, 0.432, 23.666], [3.047, 9.183, 21.657], [0.114, 7.369, 18.26], [6.824, 3.866, 19.584], [4.215, 4.062, 16.715], [2.726, 2.197, 19.603], [0.153, 3.941, 18.408], [7.048, 9.181, 23.244], [1.299, 5.726, 17.949], [8.039, 2.2, 19.515], [4.463, 7.432, 22.14], [9.679, 6.764, 13.415], [2.74, 9.13, 19.557], [1.655, 4.024, 19.843], [5.518, 7.916, 16.007], [5.576, 5.681, 21.854], [3.047, 2.183, 21.657], [0.655, 0.428, 23.67], [3.047, 5.685, 21.657], [4.312, 9.186, 18.171], [8.345, 3.933, 23.618], [7.839, 5.632, 19.469], [1.8, 5.679, 23.244], [5.904, 3.933, 23.668], [0.325, 9.18, 21.856], [6.876, 0.335, 19.441], [7.05, 5.681, 23.245], [1.8, 2.18, 23.244], [9.41, 7.55, 19.932], [7.049, 2.181, 23.245], [0.655, 3.93, 23.672], [3.095, 3.932, 23.613], [4.222, 7.34, 19.973], [1.854, 6.576, 15.065], [8.296, 2.183, 21.66], [5.208, 7.324, 17.968], [1.612, 7.419, 19.849], [3.096, 7.432, 23.616], [9.712, 7.429, 22.145], [4.464, 3.933, 22.14], [4.191, 0.42, 20.048], [4.21, 4.05, 19.768], [4.107, 2.06, 18.141], [2.748, 5.785, 19.529], [0.324, 5.68, 21.858], [8.5, 1.515, 15.495], [1.216, 9.12, 18.077], [6.259, 5.443, 17.67], [0.324, 2.18, 21.86], [5.24, 0.463, 18.284], [3.611, 6.233, 17.704], [1.697, 0.397, 19.787], [0.656, 7.43, 23.669], [1.801, 9.178, 23.244], [9.712, 3.929, 22.145], [6.121, 3.055, 15.001], [8.346, 7.432, 23.619], [8.346, 0.43, 23.617], [6.553, 2.227, 17.696], [8.159, 9.228, 19.562], [4.464, 0.433, 22.142], [0.265, 0.505, 18.257], [5.575, 9.182, 21.854], [9.43, 0.451, 20.022], [8.296, 5.684, 21.66], [6.936, 7.58, 19.145], [10.379, 2.481, 15.081], [1.357, 2.237, 18.16], [4.54, 7.122, 12.354], [9.252, 5.596, 18.16], [9.822, 7.584, 16.356], [5.98, 0.006, 16.137], [6.795, 1.744, 15.851], [2.778, 8.562, 13.199], [9.315, 9.842, 15.593], [0.571, 4.001, 16.412], [0.486, 0.662, 16.179], [3.551, 9.831, 15.664], [9.323, 3.887, 20.059], [7.65, 5.198, 14.046], [9.361, 2.241, 18.064], [5.947, 5.125, 15.264], [2.039, 10.394, 14.335], [3.104, 1.161, 13.072], [3.088, 6.574, 13.358], [5.25, 3.757, 18.202], [0.456, 8.973, 14.47], [0.18, 7.298, 14.791]]}, "structure_after_r2SCAN": {"cell_angstrom": [10.5, 10.5, 29.0], "elements": "Si Si O O Si O Si O O O O O Si O O O Si O O O O Si O O Si O O O O O Si O O O O O O Si O O Si O O O Si O O O O O O Si O Si O O O Si O Si Si O Si Si Si Si Si O Si O Si O O O O Hf O Hf O O Hf O O Hf Hf Hf O Hf Hf O Hf O O O O O O O O Hf Hf O O O Hf Hf O Hf O O O O O Hf O O Hf Hf O O O Hf O O O O O Hf O O O Hf Hf O O O O Hf Hf Hf O O O O Lu O O O O O Ti O Lu O O O O O O Lu Lu O Ti Ti O Ti", "tags": "1110110010101001010011110011100110001110111001110010000001111010000001102221222211111211211112222121222122122211211222111121112111222122112121211111111111111111111111", "positions_angstrom": [[8.768, 5.577, 12.895], [1.171, 4.304, 12.684], [9.685, 8.107, 9.729], [8.092, 8.083, 7.795], [0.046, 1.921, 8.784], [1.64, 3.149, 11.689], [3.524, 4.917, 7.82], [3.116, 3.634, 6.876], [1.62, 9.32, 9.944], [4.098, 6.416, 5.329], [4.225, 3.165, 11.525], [0.769, 2.7, 5.9], [9.305, 0.302, 12.605], [2.774, 8.664, 6.299], [2.64, 6.227, 7.462], [7.761, 1.332, 9.579], [5.498, 5.743, 5.961], [10.132, 2.268, 10.294], [1.29, 6.825, 5.373], [4.812, 10.078, 5.893], [4.141, 9.52, 10.912], [4.775, 3.698, 10.105], [9.987, 4.358, 12.863], [2.801, 1.16, 10.41], [6.309, 0.128, 6.087], [5.06, 5.32, 7.467], [5.195, 9.513, 13.559], [3.891, 5.644, 14.382], [3.521, 4.414, 9.345], [6.863, 2.955, 7.53], [2.055, 2.389, 6.856], [5.317, 2.336, 9.371], [8.408, 9.878, 13.551], [10.346, 6.828, 7.714], [1.585, 2.335, 8.414], [8.13, 5.674, 8.808], [9.965, 10.093, 11.305], [8.57, 2.184, 10.679], [1.804, 5.741, 12.262], [6.619, 6.899, 5.905], [-0.01, 9.543, 9.878], [10.333, 0.263, 8.725], [8.062, 5.957, 11.468], [3.594, 10.123, 8.328], [2.75, 7.057, 6.068], [8.009, 3.65, 10.609], [5.884, 4.894, 10.213], [8.352, 1.547, 12.123], [6.418, 1.572, 5.328], [9.166, 7.465, 5.473], [1.691, 3.888, 14.18], [3.431, 10.082, 6.721], [10.021, 4.987, 5.962], [7.791, 7.989, 6.188], [2.642, 0.963, 6.358], [6.151, 4.342, 5.354], [6.517, 0.387, 7.672], [4.232, 8.869, 12.386], [8.916, 9.778, 17.684], [3.027, 10.155, 9.87], [2.94, 2.149, 11.701], [9.66, 3.036, 7.883], [7.484, 5.09, 10.227], [9.029, 7.041, 8.634], [10.364, 6.546, 6.103], [6.956, 3.012, 5.897], [6.589, 1.735, 8.557], [8.534, 3.008, 5.5], [9.867, 3.431, 6.308], [0.006, 1.062, 13.444], [4.928, 9.518, 15.185], [7.341, 9.453, 5.634], [5.662, 7.656, 23.462], [8.054, 9.405, 21.455], [2.854, 0.655, 23.41], [2.315, 5.054, 15.837], [5.333, 2.406, 21.652], [9.471, 0.652, 21.941], [5.661, 0.656, 23.463], [2.805, 9.407, 21.453], [-0.086, 7.594, 18.085], [6.616, 4.062, 19.387], [4.111, 4.24, 16.51], [2.534, 2.417, 19.401], [-0.042, 4.165, 18.194], [6.806, 9.405, 23.04], [1.097, 5.955, 17.761], [7.841, 2.402, 19.302], [4.22, 7.656, 21.936], [9.652, 6.876, 13.24], [2.539, 9.345, 19.354], [1.437, 4.245, 19.646], [5.378, 8.075, 15.871], [5.333, 5.905, 21.65], [2.804, 2.407, 21.454], [0.412, 0.652, 23.466], [2.804, 5.909, 21.454], [4.139, 9.374, 18.009], [8.102, 4.156, 23.415], [7.636, 5.833, 19.256], [1.558, 5.903, 23.041], [5.662, 4.157, 23.464], [0.082, 9.404, 21.653], [6.673, 0.536, 19.222], [6.807, 5.905, 23.041], [1.557, 2.403, 23.041], [9.199, 7.764, 19.751], [6.806, 2.404, 23.041], [0.412, 4.154, 23.469], [2.853, 4.155, 23.409], [4.003, 7.545, 19.782], [1.758, 6.733, 14.896], [8.054, 2.407, 21.456], [5.013, 7.506, 17.807], [1.4, 7.638, 19.66], [2.854, 7.656, 23.412], [9.47, 7.653, 21.941], [4.221, 4.156, 21.937], [3.98, 0.64, 19.843], [3.994, 4.248, 19.582], [3.931, 2.263, 17.951], [2.529, 5.994, 19.334], [0.082, 5.903, 21.654], [8.355, 1.682, 15.31], [1.046, 9.333, 17.88], [6.108, 5.647, 17.5], [0.081, 2.404, 21.656], [5.047, 0.658, 18.07], [3.441, 6.382, 17.522], [1.495, 0.614, 19.596], [0.414, 7.653, 23.466], [1.559, 9.402, 23.04], [9.47, 4.153, 21.942], [5.98, 3.233, 14.788], [8.103, 7.656, 23.415], [8.103, 0.654, 23.413], [6.376, 2.43, 17.485], [7.944, 9.43, 19.368], [4.221, 0.657, 21.938], [0.083, 0.726, 18.083], [5.332, 9.406, 21.65], [9.212, 0.67, 19.824], [8.054, 5.908, 21.456], [6.73, 7.784, 18.974], [10.22, 2.668, 14.866], [1.173, 2.457, 17.972], [4.517, 7.259, 12.276], [9.058, 5.82, 17.967], [9.652, 7.766, 16.176], [5.888, 0.161, 16.003], [6.651, 1.922, 15.65], [2.749, 8.704, 13.106], [9.214, 10.005, 15.445], [0.405, 4.208, 16.206], [0.349, 0.863, 16.032], [3.471, 10.03, 15.554], [9.105, 4.106, 19.847], [7.694, 5.28, 14.044], [9.171, 2.451, 17.863], [5.867, 5.301, 15.118], [1.934, 10.535, 14.234], [3.042, 1.285, 13.025], [3.015, 6.719, 13.206], [5.075, 3.936, 18.029], [0.364, 9.115, 14.339], [0.075, 7.442, 14.653]]}, "run_times": ["melt and quench of 2 cells with the learned potential PET-MAD, 64 runs (166 atoms): 2,174 to 5,168 s each on 4 vCPUs (AMD EPYC, Intel Xeon).", "r²SCAN relaxation, 128 runs (166 atoms): 127 to 1,199 s each on 16 vCPUs (AMD EPYC, Intel Xeon).", "HSE06 single point, 3 runs (166 atoms): 508 to 997 s each on 16 vCPUs (AMD EPYC, Intel Xeon)."]}